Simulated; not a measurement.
{"formula": "EuPd2Si2", "space_group": "I4/mmm", "property": "the optical frequencies, with the atoms that move in each", "method": {"name": "lattice dynamics at Γ, starting from the crystal as relaxed in PBE+D3", "program": "our DFT code", "run_in": "PBE+D3", "as_run": ["Our DFT code calculated the vibrations at Γ by perturbation theory in PBE+D3, for the relaxed crystal, in its magnetic order."], "in_general": "The harmonic frequencies at the zone centre of the primitive cell are calculated in the ground state's own method and magnetic order, for a metal or an insulator. They leave out the longitudinal shift, anharmonicity and the rest of the zone, so they can't show that a crystal is stable. Against 15 or more crystals' measurements, r²SCAN's and HSE06's highest frequency was typically 2 or 3% off, more if soft. Our DFT code gives the force constants, or VASP the forces on displaced atoms, from which our own scripts take them. The scripts impose the crystal's symmetry and the acoustic sum rule, and find the modes."}, "notes": ["Our DFT code calculated the vibrations at Γ by perturbation theory in PBE+D3, for the relaxed crystal, in its magnetic order."], "values": {"lowest_optical_vibration_at_Γ_in_cm⁻¹": 115, "highest_vibration_at_Γ_without_the_longitudinal_shift_in_cm⁻¹": 388}, "structure": {"cell": {"a": 4.167, "c": 9.945}, "sites": [["Eu", "2a", 0, 0, 0], ["Pd", "4d", 0, 0.5, 0.25], ["Si", "4e", 0, 0, 0.3812]], "relaxed_in": "PBE+D3", "starting_structure": "a calculated one from the Materials Project"}, "notes_on_the_results": {"notes": ["Optical vibrations at Γ in cm⁻¹, each with the element that has the largest share of its kinetic energy: 115 (×2, 62% Eu), 116 (100% Pd), 127 (×2, 88% Pd), 140 (64% Eu), 270 (81% Si), 287 (×2, 85% Si), 297 (×2, 88% Si), 388 (100% Si).", "Each element's frequency in cm⁻¹, if one of its atoms moved in every primitive cell, all in step, with the other atoms held, as a root mean square over sites and directions: Eu 104, Pd 137 and Si 292. The root mean square of all the frequencies at Γ, with the three acoustic ones as zero, is 209 cm⁻¹."]}, "run_times": {"this_calculation": ["Our DFT code, PBE+D3 DFPT Γ-point phonons with their ground state (10 atoms, 576 k-points, spin-polarised): 10 min on 16 vCPUs (Intel Xeon)."]}}